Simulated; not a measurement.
{"formula": "MgIn4", "space_group": "C2", "property": "plasma frequency and Fermi velocity", "method": {"name": "r²SCAN", "program": "The DFT code and BoltzTraP2 26.3.1", "known_error": "In our tests on 28 metals, its plasma frequencies missed the measured ones by 13% in the median and were mostly too high, most of all in the magnets Fe and FeSn, at 1.7 and 2.6 times the measured."}, "notes": ["BoltzTraP2 interpolated the bands from 4836 irreducible k-points. The sums over the Fermi surface are at 300 K, without spin–orbit coupling. The plasma frequency is Drude's, unscreened. All electrons are taken to have one mean free path λ, which isn't calculated. Correlations that make electrons heavier are left out."], "structure": {"cell": {"a": 11.19, "b": 5.338, "c": 9.076, "beta": 106.9}, "sites": [["Mg", "4c", 0.2485, 0, 0.2541], ["In", "2a", 0, 0.1746, 0], ["In", "2b", 0, 0.4355, 0.5], ["In", "4c", 0.0043, 0.702, 0.2077], ["In", "4c", 0.168, 0.9761, 0.5445], ["In", "4c", 0.2609, 0.0043, 0.9091]], "relaxed_in": "r²SCAN", "starting_structure": "a calculated one from the Alexandria database"}, "values": {"plasma_frequency_eV": 6.25, "rms_fermi_velocity_1e5_m_per_s": 9.56, "resistivity_times_mean_free_path_1e-16_ohm_m2": 12.7, "lowest_plasma_frequency_eV": 5.63, "highest_plasma_frequency_eV": 6.85, "resistivity_times_mean_free_path_along_best_axis_1e-16_ohm_m2": 11.0, "resistivity_times_mean_free_path_along_worst_axis_1e-16_ohm_m2": 15.2}, "ground_state": {"method": "r²SCAN", "program": "dft", "energy_above_hull_meV_per_atom": 47, "magnetic_order": "none"}, "notes_on_the_results": {"notes": ["The plasma frequency is 6.85 eV at 2° from a, 6.21 along b and 5.63 at 2° from the normal to the ab plane, with a root mean square of 6.25. On their own k-mesh, these sums have 0.42 states per eV and atom at the Fermi level.", "The resistivity times λ is 11.0 × 10⁻¹⁶ Ω m² at 2° from a, 12.6 along b and 15.2 at 2° from the normal to the ab plane, with a harmonic mean of 12.7.", "The remaining notes are on the crystal's structure and ground state.", "Another structure of this formula, one built by analogy with a form of Mg₄TlIn₁₅, in space group P4/mmm, lies 24 meV per atom below the crystal."]}, "run_times": {"this_property": ["r²SCAN single point with band energies, 11 runs (10 atoms, 192 k-points): from 21 s (bands at 86 k-points) to 2.4 min (bands at 1,675 k-points) on 16 vCPUs (Intel Xeon), summing to 12 min.", "BoltzTraP2, band interpolation and Boltzmann transport, 4 runs (10 atoms, 8 bands): from 11 s (86 irreducible k-points) to 34 s (1,675 irreducible k-points) on 4 vCPUs (Intel Xeon), summing to 87 s.", "BoltzTraP2, band interpolation and Boltzmann transport (10 atoms, 8 bands, 4,836 irreducible k-points): 65 s on 32 vCPUs (Intel Xeon).", "Together these used 3.9 vCPU-hours."]}}